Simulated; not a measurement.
{"formula": "MgSc5N6", "space_group": "C2/m", "property": "optical response and colour of a metal", "method": {"name": "r²SCAN", "program": "dft", "known_error": "In our tests on 21 metals, its reflectance near 633 nm missed the measured one by 4 percentage points in the median, but by 19 to 28 in copper, TiN and AuAl₂, and in an earlier test by 38 in VN."}, "notes": ["The spectrum is that of independent particles, without local fields or spin–orbit coupling. The free electrons' damping isn't calculated, but taken as 0.1 eV. The transitions between bands are smeared by 0.1 eV, and their lifetimes, which would smooth peaks and dips, are left out.", "A reflectance is a flat surface's at normal incidence, and the colour is that of its mirror reflection in daylight. They and ε are means over polarisations. The film is free-standing and has that mean ε, and the sunlight is AM1.5G. The sphere is far smaller than the wavelength, and a value for a range is a mean over photon energy.", "The lowest plasmon is taken as the first energy at which ε₁ rises through zero with an ε₂ under 2, or under 5 if that zero is sharp. The strongest peak of energy loss can lie far higher. Over 8 eV ε₁ often grazes zero, so the plasmon can be many eV wide, and another zero could have counted. Its energy hasn't been tested against measurement."], "values": {"unscreened_plasma_energy_of_free_electrons_eV": 2.96, "polarisation_of_plasmon_and_onset": "none, as they are those of the mean ε", "lowest_plasmon_eV": 12.47, "interband_onset_eV": null, "reflectance_percent": {"450 nm": 26, "550 nm": 25, "633 nm": 18, "650 nm": 16}, "permittivity_at_633_nm": {"ε1": 6.0, "ε2": 1.2}, "interband_ε2": {"0.5 eV": 15, "0.75 eV": 22, "1 eV": 6.6, "1.25 eV": 3.7, "1.5 eV": 2.1, "2 eV": 1.5, "3 eV": 5.4, "5 eV": 3.8}, "colour_CIELAB": {"L*": 56, "a*": -5, "b*": -3, "C*": 6}, "sunlight_absorbed_by_an_opaque_piece_percent": 67, "daylight_through_a_10_nm_film_percent": 65, "width_of_hyperbolic_range_eV": 0.0, "absorption_of_a_small_sphere_in_water_um2_per_um3": {"400 to 700 nm": 9.5, "700 to 1350 nm": 18}, "mean_interband_ε2_from_800_to_2500_nm": 10}, "structure": {"cell": {"a": 5.495, "b": 9.514, "c": 5.492, "beta": 109.52}, "sites": [["Mg", "2a", 0, 0, 0], ["Sc", "2d", 0, 0.5, 0.5], ["Sc", "4g", 0, 0.3328, 0], ["Sc", "4h", 0, 0.1656, 0.5], ["N", "4i", 0.2546, 0, 0.7453], ["N", "8j", 0.2462, 0.3302, 0.7482]], "relaxed_in": "r²SCAN", "starting_structure": "a calculated one from the Alexandria database"}, "ground_state": {"method": "r²SCAN", "program": "dft", "energy_above_hull_meV_per_atom": 83, "magnetic_order": "none"}, "notes_on_the_results": {"notes": ["The mean ε₁ first rises through zero at 1.46 eV, but with an ε₂ of 2.6 that is too damped to count as a plasmon. With such a loss a zero counts only if its width is under a fifth of its energy, and this one's width is 0.50 eV. The lowest zero that is sharp, or has little loss, is the plasmon at 12.47 eV.", "Up to 8 eV, the mean ε₂ of the transitions between bands has local peaks of 24 at 0.7 eV and 5.4 at 3.0 eV. It is already over 1 at 0.3 eV, the lowest energy that is looked at, so no onset is given. A clear window, in which it stays under 1 just above the plasmon, is looked for only where the plasmon lies under 5 eV.", "Between 0.5 and 5 eV, a small sphere of it in water absorbs with its most prominent peak at 1.31 eV, where its cross-section for each volume is 31 μm² per μm³ and ε is −2.8 + 3.6i for the polarisation that absorbs most. The sphere's plasmon needs ε₁ near −3.5 and a small ε₂.", "The remaining notes are on the crystal's structure and ground state.", "The ground state's Fermi level lies about 0.8 eV below a gap of about 0.9 eV, with 1 hole between them for every 12 atoms."]}, "run_times": {"this_property": ["r²SCAN single point with independent-particle optics (12 atoms, 8×8×8 k-mesh, 70 empty bands): 12 min on 16 vCPUs (AMD EPYC)."]}}